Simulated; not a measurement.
{"formula": "KLi3PbO4", "space_group": "P-1", "property": "dielectric response", "method": {"name": "r²SCAN perturbation theory, at 0 K", "program": "dft", "known_error": "In our tests of r²SCAN on salts of Pb or Bi, without spin–orbit coupling, the static permittivity was typically 17% from the measured one and up to 68% (12 crystals), and no electronic permittivity under 10 was compared with a measurement."}, "notes": ["The indices and the reflectance, at normal incidence, hold well below the gap and above the vibrations, and the polarisability is by Clausius and Mossotti's relation. A single permittivity is a mean over directions, and the single index and the reflectance follow from the mean electronic permittivity. The principal indices are listed lowest first, and the birefringence is their spread.", "Tensors have x along a and y in the plane of a and b, and a Born tensor is that of the atom at its site's listed position, with a row for each direction of the field. An element's sites are numbered in the structure's order.", "The listed frequencies are harmonic, at Γ and transverse, with each degenerate set given once. Stability away from Γ wasn't calculated.", "The remaining notes are on the crystal's structure and ground state.", "The gap in r²SCAN is typically 20 to 30% too narrow, by our tests."], "structure": {"cell": {"a": 5.934, "b": 5.919, "c": 6.942, "alpha": 71.9, "beta": 73.08, "gamma": 88.25}, "sites": [["K", "2i", 0.011, 0.4888, 0.25], ["Li", "2i", 0.1279, 0.0514, 0.0927], ["Li", "2i", 0.1644, 0.0661, 0.5531], ["Li", "2i", 0.4607, 0.6834, 0.8452], ["Pb", "2i", 0.4936, 0.2435, 0.7037], ["O", "2i", 0.1719, 0.8807, 0.3657], ["O", "2i", 0.2328, 0.9397, 0.8327], ["O", "2i", 0.3281, 0.3446, 0.9702], ["O", "2i", 0.3615, 0.3622, 0.4353]], "relaxed_in": "r²SCAN", "starting_structure": "a measured one from the Crystallography Open Database"}, "values": {"static_permittivity": 9.71, "electronic_permittivity": 3.58, "ionic_permittivity": 6.13, "refractive_index": 1.89, "principal_refractive_indices": [1.846, 1.902, 1.926], "birefringence": 0.08, "reflectance_below_the_gap": 0.095, "electronic_polarisability_Å3_per_formula_unit": 12.2, "static_permittivity_tensor": [[9.0, 0.58, -0.04], [0.58, 10.5, -1.48], [-0.04, -1.48, 9.68]], "electronic_permittivity_tensor": [[3.6, -0.05, -0.1], [-0.05, 3.54, -0.11], [-0.1, -0.11, 3.6]], "born_charges_e": [{"site": "K", "mean": 1.24, "tensor": [[1.33, 0.03, -0.08], [-0.04, 1.18, 0.03], [-0.08, 0.03, 1.21]]}, {"site": "Li1", "mean": 0.96, "tensor": [[1.17, -0.09, 0.05], [0.1, 0.63, -0.19], [-0.21, -0.06, 1.08]]}, {"site": "Li2", "mean": 1.07, "tensor": [[1.29, -0.11, -0.16], [0.05, 1.04, 0.24], [-0.06, 0.13, 0.87]]}, {"site": "Li3", "mean": 0.99, "tensor": [[0.73, 0.05, 0.13], [0.02, 1.23, 0.05], [0.25, 0.14, 1.03]]}, {"site": "Pb", "mean": 3.35, "tensor": [[3.05, 0.03, 0.02], [-0.04, 3.45, -0.48], [0.04, -0.56, 3.54]]}, {"site": "O1", "mean": -1.93, "tensor": [[-2.44, 0.45, 0.26], [0.37, -1.73, -0.18], [0.06, 0.04, -1.61]]}, {"site": "O2", "mean": -1.9, "tensor": [[-2.02, -0.21, 0.12], [-0.37, -1.92, 0.34], [0.22, 0.15, -1.75]]}, {"site": "O3", "mean": -1.84, "tensor": [[-1.48, -0.04, -0.1], [-0.01, -1.86, -0.18], [0.09, -0.36, -2.19]]}, {"site": "O4", "mean": -1.93, "tensor": [[-1.62, -0.11, -0.25], [-0.09, -2.02, 0.38], [-0.31, 0.49, -2.17]]}], "infrared_active_frequencies_cm-1": [99, 113, 154, 178, 206, 225, 230, 246, 311, 317, 365, 370, 388, 399, 414, 421, 452, 459, 475, 489, 504, 539, 559, 604], "permittivity_that_each_adds": [0.22, 0.25, 0.76, 0.5, 0.72, 0.67, 0.03, 0.27, 0.04, 0.02, 0.22, 0.04, 0.18, 0.46, 0.15, 0.09, 0.22, 0.22, 0.38, 0.13, 0.17, 0.09, 0.27, 0.02], "other_optical_frequencies_cm-1": [82, 97, 112, 121, 156, 161, 166, 233, 252, 260, 292, 324, 346, 363, 368, 382, 406, 428, 439, 453, 477, 496, 527, 528, 554, 572, 598], "highest_polar_longitudinal_frequency_cm-1": 662}, "ground_state": {"method": "r²SCAN", "program": "dft", "energy_above_hull_meV_per_atom": 0, "magnetic_order": "none"}, "notes_on_the_results": {"notes": ["Of the 6.13 that the ions add to the mean permittivity, 0.76 comes from the vibration at 154 cm⁻¹ (kinetic energy 40% O, 35% K, 15% Pb and 10% Li), 0.72 from that at 206 cm⁻¹ (67% O, 12% Li and 11% K) and 0.67 from that at 225 cm⁻¹ (64% O, 20% Li and 13% Pb). The lowest vibration that adds 0.1 or more is at 99 cm⁻¹ (78% K and 17% Pb), and adds 0.22. The polar vibrations' mean frequency, weighted by what each adds and taken over inverse squares, is 210 cm⁻¹.", "The lowest optical vibration's kinetic energy is 88% Pb, and the highest one's 53% O and 46% Li.", "The structure's symmetry forbids piezoelectricity."]}, "run_times": {"this_property": ["r²SCAN DFPT Γ-point phonons, permittivity and Born charges with their ground state (18 atoms, 72 k-points, further k-points of its own for the field's response): 92 s on 16 vCPUs (Intel Xeon)."]}}